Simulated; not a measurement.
{"formula": "Ag2CrH2F8", "space_group": "C2/m", "property": "electric field gradients and quadrupole couplings", "method": {"name": "r²SCAN+U (U = 1 eV on Cr)", "program": "dft", "known_error": "In our tests on 74 crystals, none a known magnet or with a U, 83 quadrupole couplings lay typically 10% from the measured ones, but small ones can be far off, and in four salts with nearly degenerate d orbitals Fe's Mössbauer splittings were mostly 1.6 to 3 times too large."}, "notes": ["The gradients are for atoms at rest. Vzz is the tensor's principal value of largest size. A coupling is the size of eQVzz/h, for the isotope's tabulated quadrupole moment Q (Stone, IAEA, INDC(NDS)-0833, 2021). A site's number counts its element's sites in the structure's order.", "The gradients are those of the magnetic state, whose order, uneven filling of the orbitals or slight distortion can give a site a gradient or an asymmetry that the structure's symmetry forbids. Where it makes a site's atoms differ, the largest is given. An NQR line leaves out the hyperfine field of that order, which would split it.", "Our tests had no ²H.", "The remaining notes are on the crystal's structure and ground state.", "r²SCAN+U can choose the wrong magnetic order, or give one to a crystal that really has none."], "caution": "Some of these results are doubtful; see the notes after them.", "values": {"sites": {"Ag": {"Vzz_1e21_V_per_m2": -9.51, "asymmetry": 0.74}, "Cr": {"Vzz_1e21_V_per_m2": 3.22, "asymmetry": 0.24, "Vzz_axis": "along a", "isotope": "53Cr", "quadrupole_coupling_size_MHz": 11.7, "highest_NQR_line_MHz": 5.89}, "H": {"Vzz_1e21_V_per_m2": 2.65, "asymmetry": 0.02, "isotope": "2H", "quadrupole_coupling_size_MHz": 0.183, "highest_NQR_line_MHz": 0.138}, "F1": {"Vzz_1e21_V_per_m2": 10.1, "asymmetry": 0.05}, "F2": {"Vzz_1e21_V_per_m2": 18.6, "asymmetry": 0.22}, "F3": {"Vzz_1e21_V_per_m2": -8.96, "asymmetry": 0.79}}}, "structure": {"cell": {"a": 7.362, "b": 8.231, "c": 5.485, "beta": 116.1}, "sites": [["Ag", "4g", 0, 0.2635, 0], ["Cr", "2c", 0, 0, 0.5], ["H", "4i", 0.3414, 0, 0.2829], ["F", "4i", 0.15, 0, 0.2929], ["F", "4i", 0.4582, 0, 0.2425], ["F", "8j", 0.1603, 0.1643, 0.7368]], "relaxed_in": "r²SCAN+U (U = 1 eV on Cr)", "starting_structure": "a calculated one, made by putting other elements into a structure from the Materials Project or the Crystallography Open Database and relaxing it with the learned potential PET-OMat"}, "ground_state": {"method": "r²SCAN+U", "program": "dft", "energy_above_hull_meV_per_atom": 5, "magnetic_order": "ferrimagnetic"}, "notes_on_the_results": {"notes": ["By Löwdin's projections, Cr's d orbitals hold 4.00 electrons, and dxy + dx²−y² − (dxz + dyz)/2 − dz² is +0.07, with z along the axis of Vzz. These counts move charge from anions to cations, so they compare only between sites with like neighbours, and to about 0.03 electron. A positive imbalance makes Vzz more positive, but uneven p orbitals, which aren't counted, often outweigh it.", "At Ag, H, F1, F2 and F3, a coarser mesh of k-points may change the gradient by up to a quarter, or by 0.04 × 10²¹ V/m² where it is small.", "The remaining notes are on the crystal's structure and ground state.", "The electrons with a U may settle in several states, and this is the lowest that a search found in this cell.", "The ground state's Fermi level lies about 0.3 eV below a gap of about 3.2 eV, with 1 hole between them for every 13 atoms.", "The crystal comes out as a metal with its U, which suits insulators: a U favours moments, and an order of charges or orbitals that would open a gap can be missed."]}, "run_times": {"this_property": ["r²SCAN+U single point with electric field gradients, 2 runs (13 atoms, spin-polarised): 66 s (640 k-points) and 2.3 min (1,296 k-points) on 16 vCPUs (Intel Xeon).", "r²SCAN+U single point (13 atoms, 700 k-points, spin-polarised): 43 s on 16 vCPUs (AMD EPYC).", "Together these used 65 vCPU-minutes."]}}